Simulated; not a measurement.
{"formula": "Mo3Se2S4", "space_group": "P-6m2", "property": "infrared spectrum", "method": {"name": "r²SCAN+rVV10, from the harmonic vibrations at Γ and the Born charges, with the response to a field in r²SCAN", "program": "dft", "known_error": "In our tests of r²SCAN on 200 measured infrared and Raman lines of 41 crystals, half of the frequencies were within 1.6% and nine in ten within 7%, soft ones worst, but no intensity was compared with a measurement."}, "notes": ["By symmetry, the optical modes are 4A1′ + 4E″, seen in Raman spectra alone; 4A2″, seen in infrared spectra alone; and 4E′, seen in both Raman and infrared spectra.", "Only a few kinds of bond are examined in naming a mode's motion, so it may also stretch others.", "The lines are at their harmonic, transverse frequencies. Stability away from Γ wasn't calculated. Intensities are areas, averaged over directions and for a mole of the formula as it's written. A relative one has the largest as 100, and is null where symmetry forbids the line. Brackets give the direction of the field that is absorbed. Only the main shares of the kinetic energy are given."], "caution": "Some of these results are doubtful; see the notes after them.", "structure": {"cell": {"a": 3.214, "c": 19.584}, "sites": [["Mo", "1a", 0, 0, 0], ["Mo", "2h", "1/3", "2/3", 0.3269], ["Se", "2h", "1/3", "2/3", 0.0863], ["S", "2g", 0, 0, 0.2481], ["S", "2g", 0, 0, 0.4057]], "relaxed_in": "r²SCAN+rVV10", "starting_structure": "a calculated one from the Alexandria database"}, "values": {"infrared_active_lines": 8, "strongest_line_cm-1": 294, "its_intensity_km_per_mol": 97.6, "total_intensity_km_per_mol": 180, "highest_polar_longitudinal_frequency_cm-1": 465, "lines": [{"frequency_cm-1": 6, "symmetry": "E″", "relative_intensity": null, "raman_active": true, "kinetic_energy": "Mo 60%, S 40%"}, {"frequency_cm-1": 24, "symmetry": "E′ (⊥ c)", "relative_intensity": 0, "raman_active": true, "kinetic_energy": "Mo 48%, Se 35%, S 18%"}, {"frequency_cm-1": 41, "symmetry": "A2″ (∥ c)", "relative_intensity": 0, "raman_active": false, "kinetic_energy": "Mo 48%, Se 34%, S 17%"}, {"frequency_cm-1": 41, "symmetry": "A1′", "relative_intensity": null, "raman_active": true, "kinetic_energy": "Mo 61%, S 39%"}, {"frequency_cm-1": 172, "symmetry": "E″", "relative_intensity": null, "raman_active": true, "kinetic_energy": "Se 100%"}, {"frequency_cm-1": 248, "symmetry": "A1′", "relative_intensity": null, "raman_active": true, "kinetic_energy": "Se 100%", "motion": "stretches Mo–Se"}, {"frequency_cm-1": 280, "symmetry": "E″", "relative_intensity": null, "raman_active": true, "kinetic_energy": "S 100%", "motion": "stretches Mo–S"}, {"frequency_cm-1": 281, "symmetry": "E′ (⊥ c)", "relative_intensity": 0, "raman_active": true, "kinetic_energy": "S 100%", "motion": "stretches Mo–S"}, {"frequency_cm-1": 294, "symmetry": "E′ (⊥ c)", "relative_intensity": 100, "raman_active": true, "kinetic_energy": "Mo 62%, Se 38%", "motion": "stretches Mo–Se"}, {"frequency_cm-1": 361, "symmetry": "A2″ (∥ c)", "relative_intensity": 5, "raman_active": false, "kinetic_energy": "Mo 62%, Se 38%", "motion": "stretches Mo–Se"}, {"frequency_cm-1": 377, "symmetry": "E″", "relative_intensity": null, "raman_active": true, "kinetic_energy": "S 60%, Mo 40%", "motion": "stretches Mo–S"}, {"frequency_cm-1": 377, "symmetry": "E′ (⊥ c)", "relative_intensity": 69, "raman_active": true, "kinetic_energy": "S 60%, Mo 40%", "motion": "stretches Mo–S"}, {"frequency_cm-1": 409, "symmetry": "A2″ (∥ c)", "relative_intensity": 0, "raman_active": false, "kinetic_energy": "S 100%", "motion": "stretches Mo–S"}, {"frequency_cm-1": 411, "symmetry": "A1′", "relative_intensity": null, "raman_active": true, "kinetic_energy": "S 100%", "motion": "stretches Mo–S"}, {"frequency_cm-1": 464, "symmetry": "A2″ (∥ c)", "relative_intensity": 11, "raman_active": false, "kinetic_energy": "S 60%, Mo 40%", "motion": "stretches Mo–S"}, {"frequency_cm-1": 466, "symmetry": "A1′", "relative_intensity": null, "raman_active": true, "kinetic_energy": "S 61%, Mo 39%", "motion": "stretches Mo–S"}]}, "ground_state": {"method": "r²SCAN+rVV10", "program": "dft", "energy_above_hull_meV_per_atom": 20, "magnetic_order": "none"}, "notes_on_the_results": {"notes": ["The Born charges, as means over directions and each element's atoms, are −0.90 for Mo, 0.66 for Se and 0.35 for S. A line's dipole needn't follow from the mean Born charges, since their principal values run from −1.73 to −0.44 for Mo and from 0.24 to 0.86 for Se.", "The lowest vibration at Γ, at 6 cm⁻¹, is too near zero to tell whether the crystal would distort.", "In this method a strain lowers the structure's energy, so it is mechanically unstable, and these values are for it undistorted.", "The remaining notes are on the crystal's structure and ground state.", "At its size, the gap in r²SCAN+rVV10 is typically 20 to 40% too narrow, by our tests, and can be under half the real one."]}, "run_times": {"this_property": ["r²SCAN+rVV10 finite-difference Γ-point phonons with their ground state (9 atoms, 200 k-points): 37 s on 16 vCPUs (AMD EPYC).", "r²SCAN DFPT permittivity and Born charges with their ground state (9 atoms, 200 k-points, further k-points of its own for the field's response): 17 s on 16 vCPUs (AMD EPYC).", "Together these used 14 vCPU-minutes."]}}